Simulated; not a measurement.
{"formula": "Y3IrPdAl2Sn2", "space_group": "Amm2", "property": "Mössbauer parameters", "of": {"nucleus": "193Ir"}, "method": {"name": "r²SCAN", "program": "our DFT code", "known_error": "These runs use's own PAW data, which differ from the ground state's."}, "notes": ["Spin–orbit coupling is left out, which can move the gradients at and beside Ir and Sn. In our tests it moved some heavy elements' by next to nothing, and Bi's in Bi₂Se₃ by over half."], "values": {"sites": {"Ir": {"isomer_shift_mm_per_s": 1.11, "quadrupole_splitting_mm_per_s": 4.32, "Vzz_1e21_V_per_m2": 27.4, "asymmetry": 0.36, "Vzz_axis": "along c (towards a neighbouring Y)"}}}, "structure": {"cell": {"a": 4.401, "b": 12.244, "c": 7.261}, "sites": [["Y", "2a", 0, 0, 0], ["Y", "4d", 0, 0.1895, 0.3948], ["Ir", "2a", 0, 0, 0.6328], ["Pd", "2b", 0.5, 0, 0.3551], ["Al", "4e", 0.5, 0.1079, 0.6889], ["Sn", "4e", 0.5, 0.1679, 0.0929]], "relaxed_in": "r²SCAN", "starting_structure": "a calculated one from the Open Quantum Materials Database"}, "ground_state": {"method": "r²SCAN", "program": "our DFT code", "energy_above_hull_meV_per_atom": 71, "magnetic_order": "none"}, "repeats": [{"of": "a Mössbauer calculation", "report": ["Mössbauer parameters of ¹⁹³Ir, by VASP in r²SCAN, for the crystal at rest and without moments. Every atom is held where it was in our DFT code's calculation of the quadrupole splitting.", "Ir: quadrupole splitting +5.34 mm/s, from Vzz = +33.2 along c (towards a neighbouring Y) and η = 0.52.", "Vzz is in 10²¹ V/m², and the splitting is for Q = +751 mb.", "Spin–orbit coupling is left out, which can move the gradients at and beside Ir and Sn.", "By ABINIT in r²SCAN, with every atom held where it was in our DFT code's calculation, the isomer shift of ¹⁹³Ir is +1.05 mm/s at Ir. ABINIT freezes the core electrons, so it has a straight-line calibration of its own, which misses 7 measured sites by 0.18 mm/s on average.", "ABINIT's shift is for our DFT code's structure, and comes from a line of its own, fitted to nearly the same measured crystals. The number of sites follows from the structure, which the repeat holds, so it isn't checked.", "In our repeats of about 150 crystals, VASP's gradients of over 10²¹ V/m² at Os to Hg differed in size from those of our DFT code by a median 19%, and were the larger four times in five."]}], "notes_on_the_results": {"notes": ["The parameters are for atoms at rest. Velocities are for the γ ray of 73 keV. The splitting has the sign of eQVzz, for the ground level's tabulated quadrupole moment Q of +751 mb (Stone, IAEA, INDC(NDS)-0833, 2021).", "By Löwdin's projections in our DFT code, Ir's d orbitals hold 8.17 electrons, and dxy + dx²−y² − (dxz + dyz)/2 − dz² is −0.06, with z along the axis of Vzz. These counts move charge from anions to cations, so they compare only between sites with like neighbours, and to about 0.03 electron. A positive imbalance makes Vzz more positive, but uneven p orbitals, which aren't counted, often outweigh it.", "The isomer shift is against Ir metal, from the density at the nucleus by a straight line that is fitted to the measured shifts of 7 sites. So few sites make the known error itself unsure, and five of them are complex ions, which we calculated in salts of our own choice."]}, "run_times": {"this_property": ["Our DFT code, r²SCAN single point with electric field gradients (9 atoms, 2,112 k-points): 2.8 min on 4 vCPUs (Intel Xeon).", "Our DFT code, r²SCAN single point with electric field gradients on a coarser k-mesh as a check (9 atoms, 960 k-points): 57 s on 4 vCPUs (Intel Xeon).", "Our DFT code, r²SCAN single point (9 atoms, 448 k-points): 56 s on 4 vCPUs (AMD EPYC).", "Together these used 19 vCPU-minutes."]}}